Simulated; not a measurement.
{"formula": "AgIn(SO4)2", "space_group": "C2/m", "property": "point defect", "of": {"defect": "interstitial In"}, "method": {"name": "HSE06 supercell at one k-point, with the atoms held where r²SCAN left them after a search in PBEsol, and corrected for its size", "program": "VASP 6.6.1, with our DFT code for the band gap and the permittivities, and pydefect 0.10.1 for the correction"}, "notes": ["Charges from +3 to +1 were calculated, in a supercell of 96 atoms whose images lie 11.1 Å apart. There, at one mean-value k-point, away from Γ, VASP relaxed eight defect structures with PBEsol, and then, with r²SCAN, the best at each charge that the defect held. A relaxation stops, often at its first step in the second functional, once it is predicted to gain under 4 meV more in the first or 8 meV in the second, and that gain is counted. One that runs out of steps may have up to 50 meV left. The size correction (after Kumagai and Oba) uses a static permittivity of 5.7 to 12.8 by axis.", "Only its likeliest places were calculated, so a lower one may have been missed. Only the nearest neighbours are listed, so longer bonds may be left out.", "The remaining notes are on the crystal's structure and ground state.", "r²SCAN puts Cu's and Ag's filled d levels too high, so such a compound's gap is typically 0.8 to 1.5 eV too narrow, and can close."], "caution": "Some of these results are doubtful; see the notes after them.", "structure": {"cell": {"a": 8.226, "b": 5.336, "c": 7.407, "beta": 89.82}, "sites": [["Ag", "2a", 0, 0, 0], ["In", "2c", 0, 0, 0.5], ["S", "4i", 0.359, 0, 0.2761], ["O", "4i", 0.2519, 0, 0.4375], ["O", "4i", 0.2747, 0, 0.1057], ["O", "8j", 0.0336, 0.2733, 0.711]], "relaxed_in": "r²SCAN", "starting_structure": "a calculated one, made by putting other elements into a structure from the Materials Project or the Crystallography Open Database and relaxing it with the learned potential PET-OMat"}, "values": {"host_band_gap_eV": 4.31, "stable_charges": null, "transition_levels": [{"charges": "+3/+1", "above_valence_band_eV": 1.17, "below_conduction_band_eV": 3.14}, {"charges": "+1/0", "above_valence_band_eV": null, "below_conduction_band_eV": null}]}, "ground_state": {"method": "r²SCAN", "program": "our DFT code", "energy_above_hull_meV_per_atom": 4, "magnetic_order": "none"}, "notes_on_the_results": {"notes": ["VASP then ran HSE06 on three of the defect's structures and on the perfect cell, with the atoms held. Those are the states that were stable in r²SCAN or might become so, and the hybrid hasn't tested any other charge. The valence-band top is the perfect cell's highest level, moved by r²SCAN's step from its k-point to the true top, and the gap of 4.3 eV is HSE06's by our DFT code.", "The study in r²SCAN has these doubts. No charge more negative than +1 was calculated. The defect may rearrange again to take more carriers, so which of those are stable isn't known. The hybrid ran only on its structures, so a level beside a charge of 0 isn't settled here either.", "As the Fermi level rises through the gap, the defect's charge seems to go from +3 to +1, then 0. (+3/+1) lies 1.17 eV above the valence-band top and 3.14 eV below the conduction-band bottom. It takes more than one electron at once, but there the charge +2 lies 0.05 eV higher, so near that a negative U isn't shown. (+1/0) isn't settled: at a charge of 0, its electron might trap itself in so polar a crystal, and no distortion that would trap it was calculated. It isn't known whether the defect can turn negative.", "Counting from the valence-band top, the study from r²SCAN's energies, in the same gap, has (+3/+1) at 1.16 eV; (+1/0) not settled. Not all of that study's levels are settled.", "At a charge of +3, it has 7 O at 2.10 to 2.52 Å. At a charge of +1, it has 5 O at 2.34 to 2.74 Å.", "At a charge of +3 at least one starting structure didn't settle, or rearranged the whole cell, and is left out.", "HSE06 often makes so wide a gap too narrow, by a few tenths of an eV or, in the widest, by over 2 eV, so levels may lie further from one edge or both than is given, and one just inside the true gap may be missed."], "on_the_method": {"known_error": "This sort of defect wasn't checked systematically, but donors' levels deeper than 0.1 eV were 0.3 eV from measured ones on average, and anion vacancies' 0.5 eV."}}, "run_times": {"this_property": ["Our DFT code, r²SCAN single point (12 atoms, 63 k-points): 12 s on 4 vCPUs (Intel Xeon).", "Our DFT code, HSE06 single point with band energies (12 atoms, 63 k-points, bands at 2 k-points): 64 s on 16 vCPUs (Intel Xeon).", "Our DFT code, r²SCAN single point with band energies (12 atoms, 147 k-points, bands at 4 k-points): 20 s on 4 vCPUs (Intel Xeon).", "Our DFT code, r²SCAN DFPT Γ-point phonons, permittivity and Born charges with their ground state (12 atoms, 63 k-points, further k-points of its own for the field's response): 27 s on 16 vCPUs (AMD EPYC).", "pydefect, finite-size charge corrections, 13 runs: 1 to 4 s each on 4 vCPUs (AMD EPYC), summing to 33 s.", "Its runs, timed or not, include those on the perfect crystal, and the semilocal search for the defect's structures."]}}